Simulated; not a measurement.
{"formula": "BaSrTe2", "space_group": "R-3m", "property": "Seebeck coefficient against doping and temperature", "of": {"carriers": "electrons"}, "method": {"name": "Boltzmann equation at a constant relaxation time, on HSE06's bands with spin–orbit coupling, as our own script fitted them to its levels and r²SCAN's", "program": "The DFT code and BoltzTraP2 26.3.1", "known_error": "In our only tests with gaps over 1 eV in r²SCAN, on three oxides and TiCoSb, whose gaps reach 2.2 eV, it fell short of all 14 measured coefficients, typically by a third."}, "notes": ["BoltzTraP2 interpolated the bands from 218 k-points that symmetry leaves distinct, and misses further points near the edges by about 1 meV.", "Each mass is that of one parabolic band with as many electrons and the same conductivity or Seebeck coefficient.", "The values without an axis are for grains of all orientations side by side.", "While one sign of carrier conducts, the coefficient depends on how the relaxation time changes with energy, and not on its length. The second set of values has scattering in proportion to the density of states, which in doped crystals missed measurements by more, nearly always falling short, and sometimes had the wrong sign.", "The highest power factor is sought among the dopings of 10¹⁷ to 10²¹ per cm³ that give the coefficient the carriers' own sign, and leave the Fermi level within 0.5 eV of the gap.", "Doping only moves the Fermi level in the static crystal's bands, which is crude at 10²¹ per cm³. Phonon drag and polarons are left out, and whether the crystal can be so doped or so heated isn't calculated.", "The remaining notes are on the crystal's structure and ground state.", "The gap in r²SCAN+rVV10 is typically 20 to 30% too narrow, by our tests.", "With spin–orbit coupling a gap in r²SCAN+rVV10 is usually too narrow, so it needn't be nearer the real one than the gap without."], "values": {"net_doping_per_cm3": [1e+18, 1e+19, 1e+20, 1e+21], "seebeck_coefficient_microvolt_per_K": {"300 K": [-482, -287, -115, -29], "600 K": [-572, -375, -187, -58], "900 K": [-626, -428, -236, -84]}, "seebeck_coefficient_with_scattering_by_density_of_states_microvolt_per_K": {"300 K": [-432, -240, -82, -16], "600 K": [-524, -327, -145, -34], "900 K": [-576, -379, -190, -53]}, "seebeck_coefficient_by_axis_microvolt_per_K": {"a": {"300 K": [-482, -287, -115, -29], "600 K": [-572, -375, -187, -58], "900 K": [-626, -428, -236, -85]}, "c": {"300 K": [-482, -286, -115, -29], "600 K": [-572, -375, -187, -57], "900 K": [-625, -428, -235, -84]}}, "conductivity_over_relaxation_time_1e18_per_ohm_m_s": {"300 K": [0.077, 0.77, 7.5, 67], "600 K": [0.075, 0.75, 7.4, 67], "900 K": [0.073, 0.73, 7.2, 66]}, "conductivity_over_relaxation_time_by_axis_1e18_per_ohm_m_s": {"a": {"300 K": [0.077, 0.77, 7.5, 67], "600 K": [0.075, 0.75, 7.4, 67], "900 K": [0.073, 0.73, 7.2, 66]}, "c": {"300 K": [0.077, 0.77, 7.6, 66], "600 K": [0.075, 0.75, 7.4, 66], "900 K": [0.073, 0.73, 7.2, 66]}}, "fermi_level_above_the_conduction_band_bottom_eV": {"300 K": [-0.08, -0.02, 0.08, 0.37], "600 K": [-0.22, -0.09, 0.05, 0.36], "900 K": [-0.37, -0.19, 0.01, 0.35]}, "conductivity_mass_in_electron_masses": {"300 K": [0.37, 0.37, 0.37, 0.42], "600 K": [0.38, 0.38, 0.38, 0.42], "900 K": [0.39, 0.39, 0.39, 0.43]}, "seebeck_mass_in_electron_masses": {"300 K": [0.91, 0.91, 0.92, 0.97], "600 K": [0.92, 0.92, 0.92, 0.98], "900 K": [0.93, 0.93, 0.93, 0.98]}, "highest_power_factor_over_relaxation_time_1e10_W_per_m_K2_s": {"300 K": 10, "600 K": 28, "900 K": 50}, "doping_at_that_power_factor_per_cm3": {"300 K": 8e+19, "600 K": 2e+20, "900 K": 4e+20}, "seebeck_coefficient_at_that_power_factor_microvolt_per_K": {"300 K": -129, "600 K": -136, "900 K": -132}, "gap_of_these_bands_eV": 2.03}, "structure": {"cell": {"a": 4.836, "c": 23.716}, "sites": [["Ba", "3a", 0, 0, 0], ["Sr", "3b", 0, 0, 0.5], ["Te", "6c", 0, 0, 0.2457]], "relaxed_in": "r²SCAN+rVV10", "starting_structure": "a calculated one from the Alexandria database"}, "ground_state": {"method": "r²SCAN+rVV10", "program": "dft", "energy_above_hull_meV_per_atom": 7, "magnetic_order": "none"}, "notes_on_the_results": {"notes": ["The bands are r²SCAN's, corrected by a fit to HSE06's own levels at 56 k-points. Near the edges the fit misses a point that is left out of it by about 3 meV, on average.", "The bands have a gap of 2.03 eV, against a gap of 1.73 eV in r²SCAN with spin–orbit coupling.", "Within 0.3 eV of their bottom, the conduction bands have minima at the zone-boundary point k = (0, 0.5, 1) (3 valleys). Here k is in the reciprocal axes of the conventional cell. Valleys with a barrier of under 15 meV between them count as one."]}, "run_times": {"this_property": ["r²SCAN single point, 2 runs (4 atoms): 6 s (64 k-points) and 8 s (256 k-points) on 4 vCPUs (AMD EPYC).", "r²SCAN single point with band energies, 2 runs (4 atoms, 64 k-points): 7 s (bands at 9 k-points) and 10 s (bands at 48 k-points) on 4 vCPUs (AMD EPYC).", "r²SCAN+SOC single point with band energies, 4 runs (4 atoms, 64 k-points): from 9 s (bands at 6 k-points) to 18 s (bands at 35 k-points) on 4 vCPUs (AMD EPYC), summing to 49 s.", "r²SCAN+SOC single point with band energies, 2 runs (4 atoms, 64 k-points): 12 s (bands at 99 k-points) and 14 s (bands at 102 k-points) on 16 vCPUs (AMD EPYC).", "Gaussian-process model of a hybrid's correction to the bands, 3 runs: 1 s each on 4 vCPUs, summing to 3 s.", "HSE06+SOC single point with band energies, 2 runs (4 atoms, 32 k-points, light settings): 61 s (bands at 20 k-points) and 93 s (bands at 28 k-points) on 16 vCPUs (AMD EPYC).", "BoltzTraP2, band interpolation and Boltzmann transport (4 atoms, 5 bands, 218 irreducible k-points): 10 s on 4 vCPUs (AMD EPYC).", "BoltzTraP2, band interpolation and search for valleys (4 atoms, 5 bands, 218 irreducible k-points): 9 s on 4 vCPUs (AMD EPYC).", "Together these used 55 vCPU-minutes."]}}